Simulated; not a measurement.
{"formula": "Hf3Zr3Sn2", "space_group": "Pmmm", "property": "Bader charges", "method": {"name": "r²SCAN, with Bader's analysis of the density", "program": "our DFT code", "known_error": "In our tests on over 100 crystals, our DFT code's and VASP's mean charges of an element differed by 0.01 e in the median, and by about 0.3 e at most, in perchlorates, where our DFT code's match a calculation with all the electrons."}, "notes": ["Sites are numbered by element in the order of the structure's list, and are given only where an element's atoms differ by 0.05 e or more.", "A Bader charge is not an oxidation state: in a salt it's usually smaller, and in an alloy it also counts how the atoms share the space.", "Our own script averages the atoms' charges, and gives any maximum of the density on a bond between two like atoms of a non-metal or metalloid to those atoms.", "Electrons between the atoms, as in an electride, count as an atom's unless the density has a maximum there.", "The values leave out spin–orbit coupling."], "structure": {"cell": {"a": 4.412, "b": 4.436, "c": 8.96}, "sites": [["Hf", "1a", 0, 0, 0], ["Hf", "2r", 0, 0.5, 0.2483], ["Zr", "1c", 0, 0, 0.5], ["Zr", "1f", 0.5, 0.5, 0], ["Zr", "1h", 0.5, 0.5, 0.5], ["Sn", "2s", 0.5, 0, 0.2486]], "relaxed_in": "r²SCAN", "starting_structure": "a calculated one from the Alexandria database"}, "values": {"mean_charges_e": {"Hf": 0.45, "Zr": 0.63, "Sn": -1.62}, "charges_of_unlike_sites_e": {"Zr1": 0.61, "Zr2": 0.66, "Zr3": 0.6}, "mean_basin_volumes_Å3": {"Hf": 20.1, "Zr": 18.8, "Sn": 29.4}}, "ground_state": {"method": "r²SCAN", "program": "our DFT code", "energy_above_hull_meV_per_atom": 85, "magnetic_order": "none"}, "run_times": {"this_property": ["Our DFT code, r²SCAN single point with Bader charges (8 atoms, 512 k-points): 36 s on 4 vCPUs (AMD EPYC)."]}}